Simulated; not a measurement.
{"series": "The resistivity of foreign atoms on the Zr site of ZrAl", "what_changes": "the foreign element", "about": "These values are gathered from the members' own records, and the series may have further members that aren't given here. A pair of members is compared in the methods that have both. The methods disagree on it if two put it in opposite orders, each by more than any stated margin, and it's otherwise too close to tell if one is within that margin. Signs are counted likewise. A percentage is null where the mean size is within the margin. Agreement between methods doesn't show that they're right.", "quantities": [{"quantity": "the added resistivity in the dilute limit, in µΩ·cm per at.%, as a mean over directions", "methods_and_checks": ["The cold residual resistivity of a lone relaxed defect, by plane-wave PAW DFT, with no spin–orbit coupling. This method passed its lab check on elemental metals. The main method differed from the measured residual resistivities of 67 solutes and vacancies, in 12 elemental metals, by 30% on average, where our limit for passing is 35%. The 6 vacancies were off by a factor of 1.6 on average (5 too high), and the 12 solutes in cobalt by a factor of 1.6 on average (11 too low). The worst was a magnetic solute, too low by a factor of 4.9 in r²SCAN, but within a quarter in three other functionals. The main method differed from 6 less certain values, among them Ru's only two, by a factor of 2.3 on average. We found no measurement for Rh, Ir or a compound."], "members": [{"member": "C beside a vacancy on the Zr site", "note": "In r²SCAN it's only metastable, since the same atoms are 0.70 eV lower as a pair: C in a hole 3.8 Å from a vacancy on the Zr site.", "r²SCAN": 51.4, "PBEsol": 51.8, "RPBE": 51.8, "LAK": 51.5}, {"member": "N beside a vacancy on the Zr site", "note": "In r²SCAN it's only metastable, since the same atoms are 0.56 eV lower as a pair: N in a hole 3.7 Å from a vacancy on the Zr site.", "r²SCAN": 52.3, "PBEsol": 52.7, "RPBE": 52.8, "LAK": 52.5}, {"member": "O bound to a vacancy on the Zr site", "note": "In r²SCAN it's only metastable, since the same atoms are 0.66 eV lower as a pair: O at a vacancy of Al, near Al on the Zr site.", "r²SCAN": 51.8, "PBEsol": 51.4, "RPBE": 51.7, "LAK": 52.4}, {"member": "Cl bound to a vacancy on the Zr site", "note": "In r²SCAN it's only metastable, since the same atoms are 0.88 eV lower as a pair: Cl at a vacancy of Al, near Al on the Zr site.", "r²SCAN": 41.5, "PBEsol": 42.0, "RPBE": 41.7, "LAK": 41.5}], "agreement": {"margin": 0.1, "all methods": {"on_each_member's_sign": {"agree": 4, "disagree": 0}, "on_each_pair's_order": {"agree": 4, "disagree": 1, "too_close_to_tell": 1}}, "PBEsol against r²SCAN": {"on_each_member's_sign": {"agree": 4, "disagree": 0}, "on_each_pair's_order": {"agree": 5, "disagree": 1}, "mean_difference": 0.225, "mean_absolute_difference_as_percent_of_the_mean_size": 0.9, "mean_absolute_difference_in_changes_between_members_as_percent_of_their_mean_size": 8.2}, "RPBE against r²SCAN": {"on_each_member's_sign": {"agree": 4, "disagree": 0}, "on_each_pair's_order": {"agree": 5, "disagree": 0, "too_close_to_tell": 1}, "mean_difference": 0.25, "mean_absolute_difference_as_percent_of_the_mean_size": 0.6, "mean_absolute_difference_in_changes_between_members_as_percent_of_their_mean_size": 6.1}, "LAK against r²SCAN": {"on_each_member's_sign": {"agree": 4, "disagree": 0}, "on_each_pair's_order": {"agree": 5, "disagree": 0, "too_close_to_tell": 1}, "mean_difference": 0.225, "mean_absolute_difference_as_percent_of_the_mean_size": 0.5, "mean_absolute_difference_in_changes_between_members_as_percent_of_their_mean_size": 5.8}}}]}